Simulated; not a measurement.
{"formula": "Rb2CuTaS4", "space_group": "Fddd", "property": "effective masses", "method": {"name": "r²SCAN+rVV10 without spin–orbit coupling or phonons, as the bare bands' conductivity masses, averaged over each edge's carriers at 300 K", "program": "The DFT code and BoltzTraP2 26.3.1", "known_error": "In our tests against HSE06 with spin–orbit coupling, r²SCAN's mean masses were 8% off for the electrons of 12 semiconductors and 13% off for the holes of nine, which were mostly too light."}, "notes": ["A carrier's mass is the harmonic mean over directions.", "The distance to the next band is the least at one k-point, among the states within 0.1 eV of the edge.", "Spin–orbit coupling on its heavy atoms can change the masses markedly.", "Values are capped at 50 mₑ. A heavier mass is only rough, and the interpolation's noise can make it far too light.", "Coordinates of k are in the reciprocal axes of the conventional cell.", "The remaining notes are on the crystal's structure and ground state.", "r²SCAN+rVV10 puts Cu's and Ag's filled d levels too high, so such a compound's gap is typically 0.6 to 1.1 eV too narrow, and can close."], "structure": {"origin_choice": 2, "cell": {"a": 5.555, "b": 13.391, "c": 23.633}, "sites": [["Rb", "16g", 0.125, 0.125, 0.4467], ["Cu", "8a", 0.125, 0.125, 0.125], ["Ta", "8b", 0.125, 0.125, 0.625], ["S", "32h", 0.1182, 0.2771, 0.9296]], "relaxed_in": "r²SCAN+rVV10", "starting_structure": "a measured one from the Crystallography Open Database"}, "values": {"electron_mass_mₑ": 2.7, "electron_masses_by_direction_mₑ": {"along a": 1.2, "along b": 3.8, "along c": 17}, "electron_density_of_states_mass_mₑ": 4.8, "effective_density_of_conduction_states_at_300_K_per_cm3": 2.7e+20, "conduction_bottom_at": "near k = (0, 0, 0.67)", "distance_to_the_next_conduction_band_eV": 0.0, "hole_mass_mₑ": 2.9, "hole_masses_by_direction_mₑ": {"along a": 1.2, "along b": 6.5, "along c": "over 50"}, "hole_density_of_states_mass_mₑ": 8.1, "effective_density_of_valence_states_at_300_K_per_cm3": 5.8e+20, "valence_top_at": "near k = (0.49, 0, 0)", "distance_to_the_next_valence_band_eV": 0.0}, "ground_state": {"method": "r²SCAN+rVV10", "program": "dft", "energy_above_hull_meV_per_atom": 0, "magnetic_order": "none"}, "notes_on_the_results": {"notes": ["Holes, whose edge lies at a point near k = (0.49, 0, 0): 1.17 mₑ along a, 6.48 along b and 64 along c, with a harmonic mean of 2.92. Their density-of-states mass, with all bands and valleys, is 8.09 mₑ. At the edge's own wavevector, the next band lies 0.03 eV lower. Among the states within 0.1 eV of the edge, that vertical distance falls to zero."]}, "run_times": {"this_property": ["r²SCAN+rVV10 single point with band energies, 6 runs (16 atoms, 20 k-points): from 10 s (bands at 40 k-points) to 29 s (bands at 320 k-points) on 16 vCPUs (AMD EPYC), summing to 2.0 min.", "r²SCAN+rVV10 single point with band energies (16 atoms, 20 k-points, bands at 2 k-points): 13 s on 4 vCPUs (AMD EPYC).", "BoltzTraP2, band interpolation and Boltzmann transport (16 atoms, 11 bands, 545 irreducible k-points): 19 s on 4 vCPUs (AMD EPYC).", "Together these used 35 vCPU-minutes."]}}